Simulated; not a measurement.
{"formula": "PbY2Si2S8", "space_group": "Cc", "property": "relaxed structure and formation energy", "method": {"name": "r²SCAN", "program": "dft", "known_error": "On compounds other than oxides and halides in our tests, it missed measured formation enthalpies by 0.06 eV per atom and volumes by 1.6% on average. Its competing phases and elements may have used any of our builds. Put on one zero, their energies agreed within 0.13 meV per atom in nine of ten, but about one magnetic run in fifty ended in another state."}, "notes": ["A learned potential took the relaxation's first steps, and DFT finished it. No distortion of lower symmetry was looked for, except any that an order of spins or orbitals brings, so the crystal may be unstable against one.", "The values with spin–orbit coupling rest on a further run, with no atom moved. All the others leave it out. In our tests on four compounds of Pb, formation energies lay 0.12 eV per atom below measured enthalpies on average without the coupling, and 0.03 below with it.", "The hull is built from a list of measured and predicted phases of these elements, in the same method. Most of those were relaxed by a learned potential and then loosely by DFT, which in a few left the potential's cell as it was.", "In our tests the cohesive energies of 22 transition metals missed by 0.4 eV per atom on average, and a compound carries its elements' errors in proportion.", "Without spin–orbit coupling, which lowers free atoms of Tl, Pb, Bi and Po, the cohesive energy is too high.", "A label such as Y1 counts that element's sites, in the structure's order.", "Our list of phases has no other structure of this formula, so none was compared.", "The gap in r²SCAN is typically 20 to 30% too narrow, by our tests.", "With spin–orbit coupling a gap in r²SCAN is usually too narrow, so it needn't be nearer the real one than the gap without."], "values": {"formation_energy_eV_per_atom": -1.403, "energy_above_hull_meV_per_atom": 0, "cohesive_energy_eV_per_atom": 4.79, "band_gap_eV": 2.72, "gap_is_direct": false, "least_direct_gap_eV": 2.84, "density_g_per_cm3": 3.89, "volume_Å3_per_atom": 22.94, "magnetic_order": "none", "formation_energy_with_spin_orbit_eV_per_atom": -1.383, "band_gap_with_spin_orbit_eV": 2.35, "least_direct_gap_with_spin_orbit_eV": 2.49, "dimensions_of_bonding": 3, "is_polar": true, "nearest_neighbours_Å": {"Si–S": 2.1, "Y–S": 2.71, "Pb–S": 2.82}, "neighbours": {"Pb": "6 S at 2.82 to 3.16 Å [1 more S at 3.47 Å]", "Y1": "8 S at 2.71 to 3.38 Å", "Y2": "8 S at 2.78 to 3.08 Å", "Si1 and Si2": "4 S at 2.10 to 2.14 Å [SiS₄ tetrahedron, angles 105 to 116°]", "S1 and S6": "1 Si at 2.10 to 2.11 Å and 2 Y at 2.71 to 2.83 Å", "S2, S7 and S8": "1 Si at 2.12 to 2.14 Å, 2 Y at 2.82 to 3.08 Å and 1 Pb at 3.14 to 3.16 Å", "S3": "1 Si at 2.12 Å, 2 Pb at 2.86 and 3.07 Å and 1 Y at 2.93 Å", "S4": "1 Si at 2.11 Å, 1 Pb at 2.82 Å and 2 Y at 2.87 and 3.38 Å", "S5": "1 Si at 2.13 Å and 3 Y (1 at 2.85, 1 at 2.90 and 1 at 3.18 Å)"}, "shortest_distances_of_other_pairs_Å": {"Y–Si": 3.51, "Pb–Si": 3.67}, "lowest_mixture_of_other_formulas": [{"formula": "Y4Si3S12", "space_group": "P2_1/c", "share_of_atoms": 0.731, "formation_energy_eV_per_atom": -1.633, "structure_is_by_analogy": true}, {"formula": "Pb2SiS4", "space_group": "P2_1/c", "share_of_atoms": 0.269, "formation_energy_eV_per_atom": -0.755, "structure_is_by_analogy": true}], "energy_above_that_mixture_meV_per_atom": -7}, "measured": ["Measured on Y2Pb(SiS4)2 (R-3c): density 3.944 g/cm³ (from X-ray cell)."], "structure": {"cell": {"a": 15.165, "b": 9.055, "c": 10.011, "beta": 119.82}, "sites": [["Pb", "4a", 0, 0.0755, 0], ["Y", "4a", 0.1677, 0.4344, 0.4811], ["Y", "4a", 0.3227, 0.0994, 0.9919], ["Si", "4a", 0.0814, 0.2712, 0.7176], ["Si", "4a", 0.2546, 0.2346, 0.2622], ["S", "4a", -0.0002, 0.4095, 0.7865], ["S", "4a", -0.0007, 0.2713, 0.4734], ["S", "4a", 0.1015, 0.0616, 0.8237], ["S", "4a", 0.1077, 0.3223, 0.1796], ["S", "4a", 0.2306, 0.3514, 0.79], ["S", "4a", 0.2604, 0.0137, 0.1988], ["S", "4a", 0.3262, 0.2408, 0.5062], ["S", "4a", 0.3237, 0.3629, 0.1598]], "relaxed_in": "r²SCAN", "before_relaxation": {"source": "a guess, made by putting other elements into another crystal's structure, and relaxing or resizing it with learned potentials", "space_group": "Cc", "cell": {"a": 15.271, "b": 8.988, "c": 9.959, "beta": 119.23}, "sites": [["Pb", "4a", 0, 0.0787, 0], ["Y", "4a", 0.1677, 0.4399, 0.4842], ["Y", "4a", 0.3246, 0.1007, 0.9959], ["Si", "4a", 0.0821, 0.2664, 0.72], ["Si", "4a", 0.2565, 0.2363, 0.2668], ["S", "4a", 0, 0.4051, 0.7892], ["S", "4a", 0.0019, 0.2686, 0.4757], ["S", "4a", 0.1035, 0.0555, 0.8266], ["S", "4a", 0.1111, 0.3265, 0.1811], ["S", "4a", 0.2295, 0.3507, 0.7949], ["S", "4a", 0.2628, 0.014, 0.203], ["S", "4a", 0.3258, 0.2429, 0.5104], ["S", "4a", 0.326, 0.366, 0.1648]]}}, "notes_on_the_results": {"notes": ["Through its 6 S, Pb shares edges with 2 Si, and corners with 2 Pb (Pb–S–Pb 122°), 10 Y and 2 Si. Through its 8 S, Y1 shares edges with 3 Y and 4 Si, and corners with 5 Pb and 4 Y. Through its 8 S, Y2 shares edges with 1 Y and 4 Si, and corners with 5 Pb and 6 Y. Through its 4 S, each Si shares edges with 1 Pb and 4 Y, and a corner with 1 Pb.", "The formation energy is relative to fcc Pb, hcp Y (ferromagnetic in r²SCAN, unlike the real metal; the moments lower that metal by about 40 meV per Y atom), diamond Si and orthorhombic S₈.", "The relaxed crystal is itself among the listed phases, one built by analogy with a form of PbNd₂Si₂S₈.", "No moments survive from a start with parallel spins.", "The band gap is indirect, from a point near k = (0.29, 0.32, −0.01) to the zone-boundary point k = (1, 0, 0). The least direct gap lies at the zone-boundary point k = (1, 0, 0). Here k is in the reciprocal axes of the conventional cell."]}, "run_times": {"relaxation_and_ground_state": ["The learned potential PET-MAD, first guess at the structure, which DFT may not use (26 atoms): 13 s on 4 vCPUs (AMD EPYC).", "r²SCAN single point, 2 runs (26 atoms): 19 s (72 k-points) and 27 s (18 k-points, spin-polarised) on 16 vCPUs (Intel Xeon).", "r²SCAN single point (26 atoms, 16 k-points): 18 s on 4 vCPUs (Intel Xeon).", "r²SCAN relaxation (26 atoms, 18 k-points, 7 steps): 16 s on 16 vCPUs (Intel Xeon).", "r²SCAN single point with band energies, 3 runs (26 atoms, 18 k-points): from 23 s (bands at 34 k-points) to 32 s (bands at 52 k-points) on 16 vCPUs (Intel Xeon), summing to 86 s.", "r²SCAN+SOC single point with band energies, 2 runs (26 atoms, 16 k-points): 50 s (bands at 11 k-points) and 67 s (with a search for the band edges over many further k-points) on 16 vCPUs (Intel Xeon).", "Together these used 73 vCPU-minutes."]}}